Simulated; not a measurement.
{"formula": "C15H9N3O2", "space_group": "P-1", "property": "band gap under pressure", "method": {"name": "r²SCAN+rVV10, from cells of slightly less and more volume with the shape and atoms relaxed, at 0 K", "program": "dft", "known_error": "In our tests of r²SCAN on nine mostly stiff crystals without moments, the gap's dE/d ln V was on average 1.0 eV from the measured one and its dE/dP 7 meV per GPa, though a soft crystal's error per GPa can be many times that."}, "notes": ["Its molecules, chains or layers are only weakly bound to one another, so the modulus, and any slope per GPa, is rough.", "The remaining notes are on the crystal's structure and ground state.", "In a crystal of molecules, the gap in r²SCAN+rVV10 was typically 35 to 45% narrower than by G₀W₀ in our tests."], "values": {"gap_slope_with_pressure_meV_per_GPa": -93.4, "gap_slope_with_log_volume_eV": 1.25, "least_direct_gap_slope_with_log_volume_eV": 1.18, "hydrostatic_bulk_modulus_GPa": 13.4}, "structure": {"cell": {"a": 6.906, "b": 8.405, "c": 10.475, "alpha": 97.11, "beta": 93.8, "gamma": 113.57}, "sites": [["C", "2i", 0.1037, 0.2534, 0.0858], ["C", "2i", 0.1777, 0.4785, 0.2784], ["C", "2i", 0.1762, 0.7114, 0.4456], ["C", "2i", 0.1908, 0.8796, 0.4836], ["C", "2i", 0.2026, 0.658, 0.3187], ["C", "2i", 0.2399, 0.3441, 0.8874], ["C", "2i", 0.2364, 0.998, 0.3952], ["C", "2i", 0.2435, 0.5677, 0.0637], ["C", "2i", 0.2495, 0.7765, 0.2297], ["C", "2i", 0.2731, 0.2932, 0.7616], ["C", "2i", 0.2682, 0.9481, 0.2704], ["C", "2i", 0.2765, 0.5185, 0.9321], ["C", "2i", 0.3387, 0.4171, 0.6802], ["C", "2i", 0.3452, 0.6429, 0.8486], ["C", "2i", 0.3758, 0.5923, 0.7239], ["H", "2i", 0.1059, 0.0893, 0.9284], ["H", "2i", 0.1385, 0.6181, 0.5123], ["H", "2i", 0.162, 0.9163, 0.581], ["H", "2i", 0.243, 0.1569, 0.7295], ["H", "2i", 0.2424, 0.1287, 0.4227], ["H", "2i", 0.3021, 0.0377, 0.2007], ["H", "2i", 0.3609, 0.3789, 0.5816], ["H", "2i", 0.3714, 0.7774, 0.8845], ["H", "2i", 0.4297, 0.6886, 0.6598], ["O", "2i", -0.0044, 0.1353, 0.1416], ["O", "2i", 0.1623, 0.3738, 0.3513], ["N", "2i", 0.1613, 0.2208, 0.9676], ["N", "2i", 0.1768, 0.434, 0.1409], ["N", "2i", 0.2772, 0.7295, 0.1046]], "relaxed_in": "r²SCAN+rVV10", "starting_structure": "a measured one from the Crystallography Open Database"}, "ground_state": {"method": "r²SCAN+rVV10", "program": "dft", "energy_above_hull_meV_per_atom": 196, "band_gap_eV": 2.7, "magnetic_order": "none"}, "notes_on_the_results": {"notes": ["With 2% less and more volume (steps of 0.02 in ln V), and the shape and atoms relaxed, the pressure changes by +0.29 and −0.24 GPa, which is a bulk modulus of 13.4 GPa. Each 1% of volume changes a by 0.50%, b by 0.16% and c by 0.27%, and the angles too.", "The r²SCAN+rVV10 gap changes by −25 meV when squeezed and by +25 meV when stretched, so dE/d ln V is 1.25 eV and dE/dP is −93.4 meV per GPa.", "The least direct gap changes by −24 meV when squeezed and by +23 meV when stretched, so its dE/d ln V is 1.18 eV and its dE/dP is −88.1 meV per GPa."]}, "run_times": {"this_property": ["r²SCAN+rVV10 relaxation in a fixed cell, 11 runs (58 atoms, 80 k-points): from 29 s (5 steps) to 2.9 min (8 steps) on 16 vCPUs, summing to 16 min.", "r²SCAN+rVV10 single point with band energies, 3 runs (58 atoms, 24 k-points, bands at 39 k-points): 19 to 26 s each on 16 vCPUs (Intel Xeon), summing to 67 s.", "Together these used 4.5 vCPU-hours."]}}